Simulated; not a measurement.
{"formula": "Ag4HgGe2S7", "space_group": "Cc", "property": "point defect", "of": {"defect": "Hg on Ag's site", "site": ["Ag", "4a", 0.0644, 0.2815, 0.3645]}, "method": {"name": "r²SCAN supercell at one k-point, searched from several starting structures in PBEsol, corrected for its size, and set against HSE06's band edges", "program": "VASP 6.6.1, with our DFT code for the band edges and the permittivity, and pydefect 0.10.1 for the correction", "known_error": "This sort of defect wasn't checked systematically, but donors' levels deeper than 0.1 eV were 0.4 eV from measured ones on average, and anion vacancies' 0.6 eV; formation energies were 0.5 eV off for Schottky and Frenkel pairs, nearly all in halides, and a like calculation of neutral oxygen vacancies was 0.8 eV off."}, "notes": ["Only the nearest neighbours are listed, so longer bonds may be left out.", "The remaining notes are on the crystal's structure and ground state.", "r²SCAN puts Cu's and Ag's filled d levels too high, so such a compound's gap is typically 0.6 to 1.1 eV too narrow, and can close."], "caution": "Some of these results are doubtful; see the notes after them.", "structure": {"cell": {"a": 17.621, "b": 6.818, "c": 10.585, "beta": 92.79}, "sites": [["Ag", "4a", 0, 0.1067, 0], ["Ag", "4a", 0.0644, 0.2815, 0.3645], ["Ag", "4a", 0.2144, 0.3136, 0.0716], ["Ag", "4a", 0.2775, 0.1711, 0.4555], ["Hg", "4a", 0.4293, 0.1648, 0.186], ["Ge", "4a", 0.1385, 0.179, 0.7119], ["Ge", "4a", 0.3487, 0.3291, 0.7844], ["S", "4a", 0.0495, 0.3299, 0.8215], ["S", "4a", 0.1074, 0.1254, 0.1683], ["S", "4a", 0.1638, 0.3384, 0.5404], ["S", "4a", 0.2439, 0.1703, 0.8556], ["S", "4a", 0.3147, 0.3594, 0.2522], ["S", "4a", 0.3902, 0.1855, 0.6122], ["S", "4a", 0.4342, 0.2882, 0.9418]], "relaxed_in": "r²SCAN", "starting_structure": "a calculated one from the Materials Project"}, "values": {"host_band_gap_eV": 1.62, "stable_charges": [1, 0], "transition_levels": [{"charges": "+1/0", "above_valence_band_eV": 1.61, "below_conduction_band_eV": 0.01, "kind": "shallow donor"}], "formation_energy_with_fermi_level_at_valence_band_top_eV": {"+1": -0.8, "0": 0.81}, "formation_energy_with_fermi_level_in_mid_gap_eV": 0.01, "growth_for_these_energies": {"favours_the_defect": "most", "chemical_potentials_from_elements_at_0_K_eV": {"Hg": 0.0, "Ag": -0.01}, "in_equilibrium_with": ["elemental Hg", "solid Ag₂HgGeS₄ from the Materials Project", "solid GeS₂ from the Materials Project"]}, "opposite_growth": {"chemical_potentials_from_elements_at_0_K_eV": {"Hg": -0.59, "Ag": -0.26}, "in_equilibrium_with": ["elemental S", "solid Ag₂GeS₃ from our own calculations", "solid Ag₈GeS₆ from the Materials Project"], "adds_to_formation_energy_eV": 0.33}}, "ground_state": {"method": "r²SCAN", "program": "our DFT code", "energy_above_hull_meV_per_atom": 3, "magnetic_order": "none"}, "notes_on_the_results": {"notes": ["Charges from +1 to −1 were calculated, in a supercell of 84 atoms whose images lie 10.6 Å apart. There, at one mean-value k-point, away from Γ, VASP relaxed ten defect structures with PBEsol, and then, with r²SCAN, the best at each charge that the defect held. A relaxation stops, often at its first step in the second functional, once it is predicted to gain under 4 meV more in the first or 8 meV in the second, and that gain is counted. One that runs out of steps may have up to 50 meV left. The size correction (after Kumagai and Oba) uses a static permittivity of 11.6 to 14.5 by axis. Of three sites it is on the one that is lowest at a charge of +1, by 0.04 and 0.09 eV in PBEsol. Its other charges were started only there, and on another site its levels may differ. Of the four sites that Ag has, only three were calculated.", "Aligned by the mean electrostatic potential, HSE06's valence-band top lies 0.49 eV below r²SCAN's, and its conduction-band bottom 0.21 eV above r²SCAN's, whose gap is 0.92 eV with the supercell's settings. These values leave out spin–orbit coupling, which hardly changes the ground state's gap. Unless it is said below, a deep level stays put while those edges move, so its depth changes by that edge's shift.", "The level (+1/0) is shallow: no deeper state of its electron was found by a search that began in PBEsol, and a hydrogen-like model with a calculated band mass of 0.18 free-electron masses binds it by roughly 0.014 eV.", "At a charge of +1, it has 4 S at 2.49 to 2.76 Å, where Ag had 4 S at 2.48 to 2.70 Å.", "These energies put the crystal 3 meV per atom above its competing phases of other formulas, which is within the functional's error, so it is taken as level with them, which narrows the chemical potentials' range or fixes them.", "At a charge of −1 the extra electrons spread widely from each of the search's usual starting structures that settled in PBEsol, whose conduction band lies too low. So four distorted starting structures were relaxed again at a k-point where that band lies 0.43 eV higher. None gave a settled structure with those electrons localised in the gap. A DX centre isn't ruled out.", "With the Fermi level less than 0.80 eV above the valence-band top its energy is below zero, so it would form until it had pushed the Fermi level back."]}, "run_times": {"this_property": ["Our DFT code, HSE06 single point with band energies (28 atoms, 30 k-points, bands at 3 k-points): 9.1 min on 32 vCPUs (AMD EPYC).", "Our DFT code, r²SCAN single point with band energies (28 atoms, 30 k-points, bands at 4 k-points): 18 s on 16 vCPUs (AMD EPYC).", "Our DFT code, r²SCAN DFPT Γ-point phonons, permittivity and Born charges with their ground state (28 atoms, 45 k-points, 144-point k-mesh for the density and further k-points of its own for the field's response): 14 min on 16 vCPUs (AMD EPYC).", "Our DFT code, r²SCAN DFPT Γ-point phonons with their ground state (28 atoms, 162 k-points): 23 min on 16 vCPUs (AMD EPYC).", "pydefect, finite-size charge corrections, 12 runs: 2 to 6 s each on 4 vCPUs (AMD EPYC), summing to 35 s.", "Its runs, timed or not, include those on the perfect crystal, and any on an element, but not those behind its hull of competing phases."]}}